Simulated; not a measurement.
{"formula": "Cu2CdSnSe4", "space_group": "I-42m", "property": "point defect", "of": {"defect": "interstitial H"}, "method": {"name": "HSE06 supercell at one k-point, with the atoms held where r²SCAN left them after a search in PBEsol, and corrected for its size", "program": "VASP 6.6.1, with our DFT code for the band gap and the permittivities, and pydefect 0.10.1 for the correction", "known_error": "Hydrogen's levels were 0.09 eV from measured ones on average in eight semiconductors; those tests had no host whose gap r²SCAN closes."}, "notes": ["Charges from +1 to −1 were calculated, in a supercell of 48 atoms whose images lie 10.9 Å apart. There, at one mean-value k-point, away from Γ, VASP relaxed eleven defect structures with PBEsol, and then, with r²SCAN, the best at each charge that the defect held. A relaxation stops, often at its first step in the second functional, once it is predicted to gain under 4 meV more in the first or 8 meV in the second, and that gain is counted. One that runs out of steps may have up to 50 meV left. The size correction (after Kumagai and Oba) uses a static permittivity of 17.0 to 19.5 by axis, from our DFT code's perturbation theory with r²SCAN. That functional gives this crystal next to no gap, so the permittivity is a rough one, from a coarse k-mesh that avoids the points of high symmetry.", "A shallow level's depth isn't the hybrid's own, since the model takes its mass and permittivity from the study in r²SCAN.", "The values leave out spin–orbit coupling.", "The remaining notes are on the crystal's structure and ground state.", "r²SCAN puts Cu's and Ag's filled d levels too high, so such a compound's gap is typically 0.6 to 1.1 eV too narrow, and can close."], "caution": "Some of these results are doubtful; see the notes after them.", "structure": {"cell": {"a": 5.853, "c": 11.467}, "sites": [["Cu", "4d", 0, 0.5, 0.25], ["Cd", "2a", 0, 0, 0], ["Sn", "2b", 0, 0, 0.5], ["Se", "8i", 0.2441, 0.2441, 0.3595]], "relaxed_in": "r²SCAN", "starting_structure": "a measured one from the Crystallography Open Database"}, "values": {"host_band_gap_eV": 0.61, "stable_charges": [1, 0], "transition_levels": [{"charges": "+1/0", "above_valence_band_eV": 0.61, "below_conduction_band_eV": 0.0, "kind": "shallow donor"}]}, "ground_state": {"method": "r²SCAN", "program": "our DFT code", "energy_above_hull_meV_per_atom": 7, "magnetic_order": "none"}, "notes_on_the_results": {"notes": ["VASP then ran HSE06 on three of the defect's structures and on the perfect cell, with the atoms held. Those are the states that were stable in r²SCAN or might become so, and the hybrid hasn't tested any other charge. The valence-band top is the perfect cell's highest level, moved by r²SCAN's step from its k-point to the true top, and the gap of 0.6 eV is HSE06's by our DFT code.", "As the Fermi level rises through the gap, the defect's charge goes from +1 to 0. (+1/0) is shallow: no deeper state of its electron was found, and a hydrogen-like model with a calculated band mass of 0.078 free-electron masses binds it by under 0.01 eV. No negative state was found to be stable in the gap (though the crossing (+1/−1) lies only 0.30 eV inside the conduction band).", "Counting from the valence-band top, the study from r²SCAN's energies, in the same gap, has (+1/0) shallow, under 0.01 eV from the conduction-band bottom by a hydrogen-like model.", "At a charge of +1, it has 1 Se at 1.54 Å and 1 Cu at 1.87 Å.", "Only its likeliest places were calculated, so a lower one may have been missed. With so narrow a gap in r²SCAN the bands are far from parabolic, so the band mass is rough, and so is a shallow level's depth. Only the nearest neighbours are listed, so longer bonds may be left out.", "In r²SCAN the crystal's bands meet or nearly do, so its step to the valence-band top is rough."]}, "run_times": {"this_property": ["Our DFT code, r²SCAN single point (8 atoms, 75 k-points): 9 s on 4 vCPUs (AMD EPYC).", "Our DFT code, HSE06 single point with band energies, 2 runs (8 atoms, 75 k-points): 44 s (bands at 2 k-points) and 60 s (bands at 3 k-points) on 16 vCPUs (AMD EPYC).", "Our DFT code, HSE06 single point (8 atoms, 75 k-points): 31 s on 16 vCPUs (AMD EPYC).", "Our DFT code, r²SCAN single point with band energies (8 atoms, 5×5×5 k-mesh, bands at 4 k-points): 32 s on 4 vCPUs (Intel Xeon).", "Our DFT code, r²SCAN DFPT permittivity and Born charges with their ground state (8 atoms, 75 k-points): 49 min on 4 vCPUs (Intel Xeon).", "Our DFT code, r²SCAN DFPT Γ-point phonons with their ground state (8 atoms, 75 k-points): 12 min on 16 vCPUs (AMD EPYC).", "pydefect, finite-size charge corrections, 13 runs: 2 to 3 s each on 4 vCPUs, summing to 28 s.", "Its runs, timed or not, include those on the perfect crystal, and the semilocal search for the defect's structures."]}}